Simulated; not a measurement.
{"formula": "Zr4CoRh", "space_group": "I422", "property": "magnetic moments under pressure", "method": {"name": "r²SCAN, from cells of slightly less and more volume with the shape and atoms relaxed, at 0 K", "program": "dft", "known_error": "In our tests of r²SCAN on three strongly magnetic metals, the net moment's fall with pressure was within 12% of the measured one in two of them, but three times too small in YFe₂, and in 29 crystals whose d ln m/d ln V was 1 or more, another meta-GGA found no magnetic order in half, and typically differed by a factor of two in the rest."}, "notes": ["The remaining notes are on the crystal's structure and ground state.", "r²SCAN puts the magnetic metals Cr, Fe and Co too low in energy beside many of their compounds, so one that has been made can seem unstable, most of all where that element is among its competing phases.", "r²SCAN can give a metal moments that are too large, or that the real one lacks, and can choose the wrong order."], "structure": {"cell": {"a": 6.42, "c": 5.612}, "sites": [["Zr", "8j", 0.1711, 0.6711, 0.25], ["Co", "2a", 0, 0, 0], ["Rh", "2b", 0, 0, 0.5]], "relaxed_in": "r²SCAN", "starting_structure": "a calculated one from the Alexandria database"}, "values": {"log_moment_slope_with_log_volume": 2.85, "hydrostatic_bulk_modulus_GPa": 114}, "ground_state": {"method": "r²SCAN", "program": "dft", "energy_above_hull_meV_per_atom": 31, "magnetic_order": "antiferromagnetic"}, "notes_on_the_results": {"notes": ["With 2% less and more volume (steps of 0.02 in ln V), and the shape and atoms relaxed, in the same magnetic order, the pressure changes by +2.37 and −2.20 GPa, which is a bulk modulus of 114 GPa. Each 1% of volume changes a by 0.25% and c by 0.51%.", "The integral of the spin density's size, which is 0.29 μB per atom, changes by −6.06% when squeezed and by +5.33% when stretched, so d ln m/d ln V is 2.85."]}, "run_times": {"this_property": ["r²SCAN relaxation in a fixed cell, 5 runs (24 atoms, 192 k-points, spin-polarised): from 82 s (1 step) to 3.6 min (3 steps) on 16 vCPUs (Intel Xeon), summing to 13 min."]}}